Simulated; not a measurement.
{"formula": "C10H10F6N2PPd", "space_group": "P-1", "property": "band gap", "method": {"name": "HSE06, without phonons or spin–orbit coupling, but for the values that name the coupling", "program": "dft", "known_error": ""}, "notes": ["If this gap lies between the filled and the empty d levels of Pd, excitations within that shell can absorb light far below it.", "Coordinates of k are in the reciprocal axes of the conventional cell."], "caution": "The crystal's structure or ground state is in some doubt; see the notes after the results.", "structure": {"cell": {"a": 7.653, "b": 8.9, "c": 9.695, "alpha": 104.08, "beta": 102.95, "gamma": 104.38}, "sites": [["N", "2i", 0.0353, 0.4008, 0.3255], ["N", "2i", 0.3995, 0.0259, 0.2637], ["H", "2i", 0.1205, 0.1385, 0.3573], ["H", "2i", 0.157, 0.8886, 0.5441], ["H", "2i", 0.2237, 0.6636, 0.2862], ["H", "2i", 0.1978, 0.3284, 0.6189], ["H", "2i", 0.2809, 0.9647, 0.1758], ["H", "2i", 0.3141, 0.5927, 0.9084], ["H", "2i", 0.3531, 0.8006, 0.9164], ["H", "2i", 0.4049, 0.667, 0.7745], ["H", "2i", 0.4073, 0.0864, 0.8094], ["H", "2i", 0.4718, 0.5613, 0.2135], ["Pd", "2i", 0.3233, 0.4613, 0.4289], ["C", "2i", 0.1181, 0.6338, 0.7483], ["C", "2i", 0.2656, 0.1965, 0.4287], ["C", "2i", 0.3028, 0.8957, 0.5863], ["C", "2i", 0.3089, 0.6754, 0.842], ["C", "2i", 0.3105, 0.3071, 0.5742], ["C", "2i", 0.3567, 0.6891, 0.3699], ["C", "2i", 0.4033, 0.8066, 0.5131], ["C", "2i", 0.4096, 0.141, 0.3896], ["C", "2i", 0.4287, 0.9976, 0.7226], ["C", "2i", 0.5007, 0.6346, 0.3278], ["P", "2i", 0.1327, 0.2509, 0.9493], ["F", "2i", 0.0394, 0.2807, 0.7946], ["F", "2i", 0.0763, 0.8057, 0.0293], ["F", "2i", 0.1017, 0.0641, 0.8564], ["F", "2i", 0.1614, 0.4371, 1.04], ["F", "2i", 0.2249, 0.2198, 0.1019], ["F", "2i", 0.3403, 0.3085, 0.9273]], "relaxed_in": "r²SCAN+rVV10", "starting_structure": "a measured one from the Crystallography Open Database"}, "values": {"band_gap_eV": 2.54, "gap_type": "direct", "valence_top_at": "zone-boundary point k = (0, 0.5, 0)", "conduction_bottom_at": "zone-boundary point k = (0, 0.5, 0)", "least_direct_gap_eV": 2.54, "band_gap_with_spin_orbit_eV": 2.53}, "ground_state": {"method": "r²SCAN+rVV10", "program": "dft", "energy_above_hull_meV_per_atom": 195, "band_gap_eV": 1.72, "magnetic_order": "none"}, "notes_on_the_results": {"notes": ["The gap with spin–orbit coupling is HSE06's, less the 0.01 eV that the coupling takes from the gap in r²SCAN on this structure.", "The remaining notes are on the crystal's structure and ground state.", "The crystal's relaxation moved far from the starting structure.", "Its volume ends 6% smaller than in the measured structure from which it began. The calculation leaves out thermal and zero-point expansion."]}, "run_times": {"this_property": ["HSE06 single point with band energies (60 atoms, 18 k-points, bands at 7 k-points): 40 s on 32 vCPUs (Intel Xeon).", "r²SCAN single point, 2 runs (60 atoms): 16 s (18 k-points) and 38 s (80 k-points) on 16 vCPUs (Intel Xeon).", "r²SCAN single point with band energies, 2 runs (60 atoms, 18 k-points): 31 s (bands at 31 k-points) and 57 s (bands at 76 k-points) on 16 vCPUs (Intel Xeon).", "r²SCAN+SOC single point with band energies (60 atoms, 18 k-points, with a search for the band edges over many further k-points): 74 s on 16 vCPUs (Intel Xeon).", "Together these used 79 vCPU-minutes.", "Of these, the runs added for a study of the band edges with spin–orbit coupling (methods run: r²SCAN, r²SCAN+SOC) used 58 vCPU-minutes.", "A calculation may also rest on runs that weren't added for it."]}}